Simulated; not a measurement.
{"formula": "Al2O3", "crystal": "Al2O3", "space_group": "R-3c", "property": "how much a point defect lowers the lattice thermal conductivity", "of": {"defect": "Fe on Al's site", "site": "12c (0, 0, 0.1482)", "charge": 0, "unpaired_electrons": 5, "guest's_distance_from_that_site_in_r²SCAN_Å": 0.08, "masses_amu": {"Fe": 55.8, "Al": 27.0}, "1e20_per_cm3_as_percent_of_the_atoms": 0.085}, "series": ["Defects on Al's site in Al2O3, at a charge of 0, as scatterers of heat", "Fe on Al's site in Al2O3, at each charge, as a scatterer of heat", "Fe on Al's site in different crystals, at a charge of 0, as a scatterer of heat"], "method": {"programs": "VASP 6.6.1 for the forces, phono3py 4.13 for three-phonon scattering and the Boltzmann equation, FourPhonon 1.3 for four-phonon scattering, and our own scripts for the sum over the three lowest branches, isotope scattering (by Tamura's formula), relaxations, force constants and T-matrix", "steps": ["The defect's spin and starting structure were taken from a separate search of ours in VASP, among several structures. By that search's energies in r²SCAN, set against HSE06's band edges, this is its stable charge for Fermi levels from 1.88 to 4.58 eV above the valence-band top, in a gap of 8.11 eV.", "It was relaxed in r²SCAN in supercells of 80 and 160 sites, and from r²SCAN's structure in HSE06 and in PBEsol in 80, each at that method's own lattice constants, with its spin held. Its distances and stretching constants are given for the large supercell in r²SCAN, and for the small one in the other two. ", "In each of those, force constants were calculated for the guest and its first neighbours, and for any far-moved or spin-bearing atoms and their neighbours, by moves of ±0.02 Å, with symmetry used for equivalent atoms. In r²SCAN's small supercell that was done for the nearest 11 atoms, out to about the second neighbours, and every method takes the outer ones' part from there. HSE06 and PBEsol take the change from the small supercell to the large one from r²SCAN. Further out, to about 8 Å, the change in the force constants comes from the defect's strain and the pure crystal's third-order constants.", "Each phonon's rate of scattering is the T-matrix's, which holds to all orders for one defect in an endless crystal (after Mingo and others, 2010). It's averaged over the defect's orientations, multiplied by the concentration, and added to the phonon's other rates. A rate that is given for a frequency is a weighted mean over the phonons within about 12% of it, each scaled to it as the fourth power (or within about 20% and as the square, for the pure crystal's). So near a sharp resonance it can be far from the rate at that very frequency. Mass and bonds interfere, so their separate parts don't add up to the whole. A resonance here is a frequency at which one scattering channel's phase shift rises through an odd multiple of π/2, where that channel scatters as strongly as it can. It may be sharp or very broad, and is counted only if the shift goes on by at least 0.1π before it falls back. The shifts are found with the crystal's spectrum smoothed over about 0.2% of its highest frequency, so a resonance that needs a sharper feature of that spectrum, such as a flat band's edge, isn't counted. In 200 tests on coarser grids of frequencies and wavevectors, 96% gave the same result within 3%. In the others the lowest resonance moved by up to 60%, or was found on only one grid.", "The pure crystal was relaxed in each method, at 0 K and with no thermal expansion. HSE06's was relaxed in r²SCAN with the hybrid's change in the forces and stress added, as found in a supercell of 80 atoms.", "Its harmonic force constants come from moving each atom by ±0.02 Å, in r²SCAN in a supercell of 160 atoms. HSE06's and PBEsol's are those, plus the method's own difference from r²SCAN in 80 atoms. Each supercell has one k-point, away from Γ, and a cutoff of 420 eV. The dipoles' long-range part has VASP's Born charges in PBEsol, and the electronic permittivity in r²SCAN from our DFT code. It's multiplied by 1.01 in HSE06 and 0.92 in PBEsol, as fitted to their distant force constants.", "Its third- and fourth-order constants were fitted to the forces in small, randomly shaken supercells, in r²SCAN and in PBEsol. HSE06 has no fit of its own. It takes r²SCAN's, with the third order multiplied by 0.99, the ratio of the two methods' cubic forces in one shaken supercell.", "The conductivity is the lattice's alone, with three-phonon, four-phonon and natural isotope scattering, and is a mean over directions unless one is named. Relaxation times were summed over a mesh of 2,535 wavevectors, except in the three lowest branches, which our own script summed over 6,000 distinct ones that crowd towards Γ. There the three- and four-phonon rates are interpolated, with the three-phonon ones near Γ calculated on meshes two and four times as fine. For longer waves than were calculated, both are taken to fall as the square of the frequency. What the full solution of the Boltzmann equation adds to the relaxation times' result was taken from a mesh of 441 wavevectors, and the tunnelling between branches was added."], "known_error": "This method missed our pass mark against measurements at 300 K. For 11 impurities that give few free carriers, r²SCAN's added thermal resistivity is typically off by a factor of 1.6, either way, where the mark was 1.5. The worst three are off by 2.5 to 3, and the conductivity itself typically by 22%. Of 21 pairs of their samples that differ clearly, 15 are in the right order. A twelfth impurity gave no result. No oxide is in that check. The change in the force constants is cut off beyond the nearest atoms, in every method alike. Against r²SCAN's own forces for a frozen sound wave, on ten dopants, that put the bonds' part of the scattering off by about 10% in the middle of the acoustic band, and by a typical factor of 1.5 (2.7 at worst) at the lowest frequencies tested, either way. Against published calculations of 12 defects, r²SCAN's added resistivity is within 40% for nine. For three shallow dopants it's about two to four times smaller than theirs, which we haven't explained."}, "results": {"r²SCAN": {"mean_conductivity_at_300_K_W_per_m_K": {"pure": 38.8, "1e17 per cm³": 38.8, "1e18 per cm³": 38.8, "1e19 per cm³": 38.2, "1e20 per cm³": 34.1, "1e21 per cm³": 22.6}, "defects_per_cm3_that_lower_it_by": {"a tenth": 7.6e+19, "half": "over 1e21"}, "with_1e20_defects_per_cm3": {"fall_at_300_K_percent": 12, "added_thermal_resistivity_at_300_K_m_K_per_kW": 3.6, "conductivity_at_300_K_with_part_of_the_scattering_W_per_m_K": {"the change of mass alone": 35.8, "the change of the bonds alone": 37.5}, "other_conductivities_W_per_m_K": {"across c, at 300 K": {"pure": 38.9, "with_defects": 34.3}, "along c, at 300 K": {"pure": 38.7, "with_defects": 33.5}, "at 200 K": {"pure": 76.0, "with_defects": 60.7}, "at 400 K": {"pure": 26.5, "with_defects": 24.3}, "at 600 K": {"pure": 16.7, "with_defects": 15.9}, "with boundaries that limit free paths to 20 nm, at 300 K": {"pure": 13.3, "with_defects": 12.1}, "with boundaries that limit free paths to 100 nm, at 300 K": {"pure": 22.5, "with_defects": 19.5}, "with boundaries that limit free paths to 1000 nm, at 300 K": {"pure": 32.2, "with_defects": 27.7}}, "below_which_half_of_the_heat_is_carried_by_relaxation_times_at_300_K": {"frequency_THz": {"pure": 5.1}, "free_path_nm": {"pure": 53}}, "mean_scattering_rates_of_phonons_at_300_K_per_ns": {"2 THz": {"by_the_defects": 0.15, "by_their_mass_alone": 0.09, "by_their_bonds_alone": 0.045, "in_the_pure_crystal": 33}, "3 THz": {"by_the_defects": 1.0, "by_their_mass_alone": 0.55, "by_their_bonds_alone": 0.24, "in_the_pure_crystal": 75}, "4 THz": {"by_the_defects": 5.1, "by_their_mass_alone": 2.4, "by_their_bonds_alone": 0.83, "in_the_pure_crystal": 130}, "6 THz": {"by_the_defects": 140, "by_their_mass_alone": 39, "by_their_bonds_alone": 6.9, "in_the_pure_crystal": 260}, "8 THz": {"by_the_defects": 93, "by_their_mass_alone": 73, "by_their_bonds_alone": 33, "in_the_pure_crystal": 360}, "12 THz": {"by_the_defects": 67, "by_their_mass_alone": 34, "by_their_bonds_alone": 45, "in_the_pure_crystal": 350}}}, "lowest_resonance": {"frequency_THz": 6.3}, "the_guest's_neighbours": [{"to": "3 O", "distance_Å": 1.91, "stretching_constant_eV_per_Å2": 9.2}, {"to": "3 O", "distance_Å": 2.08, "stretching_constant_eV_per_Å2": 2.5}], "Al's_neighbours_in_the_pure_crystal": [{"to": "3 O", "distance_Å": 1.85, "stretching_constant_eV_per_Å2": 6.7}, {"to": "3 O", "distance_Å": 1.97, "stretching_constant_eV_per_Å2": 1.5}], "principal_stiffnesses_against_moving_that_atom_alone_eV_per_Å2": {"Fe": [17.7, 22.8, 22.8], "Al in the pure crystal": [20.3, 23.0, 23.0]}}, "HSE06": {"mean_conductivity_at_300_K_W_per_m_K": {"pure": 36.7, "1e17 per cm³": 36.7, "1e18 per cm³": 36.6, "1e19 per cm³": 36.1, "1e20 per cm³": 32.7, "1e21 per cm³": 22.3}, "defects_per_cm3_that_lower_it_by": {"a tenth": 9e+19, "half": "over 1e21"}, "with_1e20_defects_per_cm3": {"fall_at_300_K_percent": 11, "added_thermal_resistivity_at_300_K_m_K_per_kW": 3.3, "conductivity_at_300_K_with_part_of_the_scattering_W_per_m_K": {"the change of mass alone": 34.0, "the change of the bonds alone": 35.7}, "other_conductivities_W_per_m_K": {"across c, at 300 K": {"pure": 36.7, "with_defects": 32.9}, "along c, at 300 K": {"pure": 36.6, "with_defects": 32.2}, "at 200 K": {"pure": 71.3, "with_defects": 58.3}, "at 400 K": {"pure": 25.2, "with_defects": 23.3}, "at 600 K": {"pure": 15.9, "with_defects": 15.2}, "with boundaries that limit free paths to 20 nm, at 300 K": {"pure": 12.9, "with_defects": 11.8}, "with boundaries that limit free paths to 100 nm, at 300 K": {"pure": 21.5, "with_defects": 18.9}, "with boundaries that limit free paths to 1000 nm, at 300 K": {"pure": 30.5, "with_defects": 26.7}}, "below_which_half_of_the_heat_is_carried_by_relaxation_times_at_300_K": {"frequency_THz": {"pure": 5.1}, "free_path_nm": {"pure": 51}}, "mean_scattering_rates_of_phonons_at_300_K_per_ns": {"2 THz": {"by_the_defects": 0.14, "by_their_mass_alone": 0.093, "by_their_bonds_alone": 0.04, "in_the_pure_crystal": 35}, "3 THz": {"by_the_defects": 0.96, "by_their_mass_alone": 0.58, "by_their_bonds_alone": 0.21, "in_the_pure_crystal": 80}, "4 THz": {"by_the_defects": 4.8, "by_their_mass_alone": 2.5, "by_their_bonds_alone": 0.74, "in_the_pure_crystal": 140}, "6 THz": {"by_the_defects": 120, "by_their_mass_alone": 43, "by_their_bonds_alone": 6.0, "in_the_pure_crystal": 280}, "8 THz": {"by_the_defects": 89, "by_their_mass_alone": 71, "by_their_bonds_alone": 28, "in_the_pure_crystal": 380}, "12 THz": {"by_the_defects": 62, "by_their_mass_alone": 32, "by_their_bonds_alone": 38, "in_the_pure_crystal": 380}}}, "lowest_resonance": {"frequency_THz": 7.3}, "the_guest's_neighbours": [{"to": "3 O", "distance_Å": 1.91, "stretching_constant_eV_per_Å2": 9.1}, {"to": "3 O", "distance_Å": 2.07, "stretching_constant_eV_per_Å2": 2.7}], "Al's_neighbours_in_the_pure_crystal": [{"to": "3 O", "distance_Å": 1.85, "stretching_constant_eV_per_Å2": 6.4}, {"to": "3 O", "distance_Å": 1.97, "stretching_constant_eV_per_Å2": 1.4}], "principal_stiffnesses_against_moving_that_atom_alone_eV_per_Å2": {"Fe": [18.7, 23.3, 23.3], "Al in the pure crystal": [19.9, 22.7, 22.7]}}, "PBEsol": {"mean_conductivity_at_300_K_W_per_m_K": {"pure": 35.9, "1e17 per cm³": 35.9, "1e18 per cm³": 35.8, "1e19 per cm³": 35.2, "1e20 per cm³": 31.2, "1e21 per cm³": 20.5}, "defects_per_cm3_that_lower_it_by": {"a tenth": 7e+19, "half": "over 1e21"}, "with_1e20_defects_per_cm3": {"fall_at_300_K_percent": 13, "added_thermal_resistivity_at_300_K_m_K_per_kW": 4.2, "conductivity_at_300_K_with_part_of_the_scattering_W_per_m_K": {"the change of mass alone": 33.3, "the change of the bonds alone": 34.5}, "other_conductivities_W_per_m_K": {"across c, at 300 K": {"pure": 36.1, "with_defects": 31.7}, "along c, at 300 K": {"pure": 35.5, "with_defects": 30.4}, "at 200 K": {"pure": 69.5, "with_defects": 54.8}, "at 400 K": {"pure": 24.7, "with_defects": 22.4}, "at 600 K": {"pure": 15.6, "with_defects": 14.7}, "with boundaries that limit free paths to 20 nm, at 300 K": {"pure": 12.7, "with_defects": 11.5}, "with boundaries that limit free paths to 100 nm, at 300 K": {"pure": 21.2, "with_defects": 18.2}, "with boundaries that limit free paths to 1000 nm, at 300 K": {"pure": 29.9, "with_defects": 25.6}}, "below_which_half_of_the_heat_is_carried_by_relaxation_times_at_300_K": {"frequency_THz": {"pure": 5.0}, "free_path_nm": {"pure": 49}}, "mean_scattering_rates_of_phonons_at_300_K_per_ns": {"2 THz": {"by_the_defects": 0.19, "by_their_mass_alone": 0.1, "by_their_bonds_alone": 0.063, "in_the_pure_crystal": 36}, "3 THz": {"by_the_defects": 1.4, "by_their_mass_alone": 0.64, "by_their_bonds_alone": 0.34, "in_the_pure_crystal": 81}, "4 THz": {"by_the_defects": 8.1, "by_their_mass_alone": 2.9, "by_their_bonds_alone": 1.2, "in_the_pure_crystal": 140}, "6 THz": {"by_the_defects": 160, "by_their_mass_alone": 49, "by_their_bonds_alone": 13, "in_the_pure_crystal": 280}, "8 THz": {"by_the_defects": 84, "by_their_mass_alone": 66, "by_their_bonds_alone": 48, "in_the_pure_crystal": 360}, "12 THz": {"by_the_defects": 65, "by_their_mass_alone": 30, "by_their_bonds_alone": 50, "in_the_pure_crystal": 380}}}, "lowest_resonance": {"frequency_THz": 5.8}, "the_guest's_neighbours": [{"to": "3 O", "distance_Å": 1.91, "stretching_constant_eV_per_Å2": 8.7}, {"to": "3 O", "distance_Å": 2.1, "stretching_constant_eV_per_Å2": 2.1}], "Al's_neighbours_in_the_pure_crystal": [{"to": "3 O", "distance_Å": 1.86, "stretching_constant_eV_per_Å2": 6.4}, {"to": "3 O", "distance_Å": 1.97, "stretching_constant_eV_per_Å2": 1.6}], "principal_stiffnesses_against_moving_that_atom_alone_eV_per_Å2": {"Fe": [15.3, 20.5, 20.5], "Al in the pure crystal": [19.0, 21.7, 21.7]}}}, "agreement": "At 300 K, 1e20 of these defects per cm³ lower the mean conductivity by 12% in r²SCAN, 11% in HSE06 and 13% in PBEsol. So the methods roughly agree on the added resistivity, whose largest value is 1.26 times the smallest. Beside that of the Al that it replaces, the guest's mean stiffness is 4% lower in r²SCAN, the same in HSE06 and 10% lower in PBEsol. In every method the change of mass alone scatters more than that of the bonds. The lowest resonance is at 6.3 THz in r²SCAN, 7.3 THz in HSE06 and 5.8 THz in PBEsol.", "structure": {"host": {"cell_in_Å": {"r²SCAN": {"a": 4.754, "c": 12.98}, "HSE06": {"a": 4.751, "c": 12.973}, "PBEsol": {"a": 4.773, "c": 13.008}}, "sites_in_r²SCAN": [["Al", "12c", 0.0, 0.0, 0.1482], ["O", "18e", 0.3063, 0.0, 0.25]], "starting_structure": "a measured one from the Crystallography Open Database"}, "the_guest's_place_in_r²SCAN_as_fractions_of_the_cell": [0.0, 0.0, 0.142], "nearby_atoms_in_r²SCAN_in_Å_from_the_guest_with_x_along_a_and_y_in_the_plane_of_a_and_b": [["Fe", 0.0, 0.0, 0.0], ["O", 0.97, 1.45, -0.79], ["O", -1.74, 0.11, -0.79], ["O", 0.77, -1.56, -0.79], ["O", 1.5, 0.02, 1.45], ["O", -0.77, 1.28, 1.45], ["O", -0.73, -1.31, 1.45], ["Al", 0.0, 0.0, 2.71], ["Al", -2.39, 1.38, 0.57], ["Al", 0.0, -2.76, 0.57], ["Al", 2.39, 1.38, 0.57]]}, "notes": {"on all the methods": ["These values are for this defect alone, spread at random, with no clusters or precipitates. The higher concentrations may be far more than the crystal can dissolve.", "Scattering by the defect's spin, or by its hopping between equivalent distortions, is left out.", "Spin–orbit coupling is left out.", "In r²SCAN, the added resistivity at 1e20 per cm³ changes by 0.3% without the finest mesh of wavevectors, by relaxation times, and by 3.4% if the second neighbours' own force constants come from the strain alone.", "One of the pure crystal's shear moduli can be found from its long waves in two ways, which elasticity requires to agree. As speeds of sound, they differ by 7% in r²SCAN, probably from errors in the supercell's most distant force constants. ", "The pure crystal's own force constants and scattering rates were calculated once beforehand, in 304 core-hours, which the runs below leave out."]}, "run_times": ["r²SCAN relaxation in VASP (80 atoms): 658 s on 16 vCPUs (Intel Xeon).", "r²SCAN force constants in VASP, 2 runs (80 atoms): 613 to 2,194 s each on 16 vCPUs (AMD EPYC).", "the change in the force constants, and the supercell's stability, 4 runs: 1 to 2 s each on 4 vCPUs (AMD EPYC, Intel Xeon).", "r²SCAN relaxation in VASP (160 atoms): 822 s on 32 vCPUs (AMD EPYC).", "r²SCAN force constants in VASP, 3 runs (160 atoms): 1,211 to 2,323 s each on 32 vCPUs (AMD EPYC).", "the T-matrix, and the Boltzmann equation in phono3py, 3 runs: 165 to 193 s each on 16 vCPUs (AMD EPYC, Intel Xeon).", "the scattering's phase shifts, for any resonances, 3 runs: 81 to 93 s each on 16 vCPUs (AMD EPYC).", "HSE06 relaxation in VASP (80 atoms): 1,441 s on 16 vCPUs (AMD EPYC).", "HSE06 single point, with the orbitals' phases, in VASP (80 atoms): 759 s on 16 vCPUs (Intel Xeon).", "HSE06 force constants in VASP, 3 runs (80 atoms): 1,930 to 2,670 s each on 16 vCPUs (AMD EPYC, Intel Xeon).", "PBEsol relaxation in VASP (80 atoms): 225 s on 16 vCPUs (AMD EPYC).", "PBEsol force constants in VASP (80 atoms): 797 s on 16 vCPUs (AMD EPYC)."]}